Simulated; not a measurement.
{"material": "amorphous SiO₂/largely crystalline HfO₂ with an oxide layer of 75% Sn and 25% Ga", "family": "dipole layers between amorphous silica and largely crystalline hafnia", "design": {"dopant": "Sn", "codopant": "Ga", "share": 25}, "added_cations_1e14_per_cm2": {"Ga": 1.81, "Sn": 5.44}, "method": "Learned potentials made this structure. NEP89 quenched the two films, and PET-MAD relaxed them, and then, with every mass set to 25 u, melted the middle of the stack at 5000 K, held it at 3200 K for 4.5 ps, cooled it to 1400 K in 9 ps and then to 100 K, and relaxed it. r²SCAN at 500 eV (PAW, Γ point, dipole correction) then relaxed it for up to 12 steps, towards 0.12 eV/Å. Atoms tagged 0 stayed where the potentials put them, and those tagged 2 moved as one body. The undoped stacks' and crystalline oxides' values were calculated beforehand in the DFT code, with the same PAW files. A threshold shift is the vacuum step of a blank, which is the same stack with a layer of HfO₂, less this stack's.", "check_against_measurements": "This method missed its check: for six elements, differences between mean shifts were 0.32 V off, where 0.25 was allowed and predicting no change gives 0.44. That supports a large change's direction, and not its size. The other quantities are unchecked. No measured shift was compared for Ga. No measured shift was compared for Sn.", "limits": "There is no silicon channel, gate metal or fixed charge, and the layer was put at the interface by hand. The potentials have no explicit long-range electrostatics. PET-MAD's energies favour large dipoles more than r²SCAN's do, so it probably exaggerates differences between layers. The slab's free faces can set its gap. The melt's height is fixed by an assumed volume for each oxide, which the added thickness mostly repeats.", "note": "This is one small glass. Its step scatters from glass to glass by 0.6 to 1.2 V, depending on the layer, so only the mean of many is a prediction. A state's shares are as the DFT code divides it among the atoms, and another division would give other shares.", "zero_of_the_shifts": "The blank only adds HfO₂ to HfO₂, which should shift nothing, yet its vacuum step lies 0.26 ± 0.05 V from that of the stack with no layer, for an unknown cause. So the zero of these shifts is unsure by about that much, and those from the blank were mostly more negative than the measured ones.", "threshold_shift_of_all_cells_V": {"mean": 0.114, "standard_error": 0.069, "cells": 120, "mean_from_the_stack_with_no_layer": 0.375}, "r2SCAN": {"vacuum_step_hafnia_less_silica_eV": -1.006, "slab_gap_eV": 2.665, "highest_filled_state_shares": {"Si": 0.0, "O": 0.95, "Hf": 0.04, "Ga": 0.0, "Sn": 0.0}, "lowest_empty_state_shares": {"Si": 0.03, "O": 0.59, "Hf": 0.05, "Ga": 0.02, "Sn": 0.31}, "threshold_shift_V": -0.835, "largest_force_left_eV_per_angstrom": 0.077, "dopants": {"Ga": {"effective_coordination_number": 4.21, "oxygen_bond_angstrom": 1.896, "share_of_its_oxygens_on_Si": 0.44, "share_of_its_oxygens_on_Hf": 0.78}, "Sn": {"effective_coordination_number": 5.1, "oxygen_bond_angstrom": 2.053, "share_of_its_oxygens_on_Si": 0.29, "share_of_its_oxygens_on_Hf": 0.71}}, "Si_O_Si_bridges": 40, "oxygens_on_one_Si": 16, "O_O_bonds": 0}, "structure_from_the_learned_potentials": {"cell_angstrom": [10.5, 10.5, 29.0], "elements": "Si O O O O Si Si O O O Si O Si O O Si Si O Si Si O O O O O O O Si O O Si O O O O O O O Si O Si Si O O Si O Si O O O O Si O O O O Si O O O Si O O Si O O Si O O Si Si Si O O O O Hf O O Hf Hf O O O O O Hf O O O O O Hf O O O Hf O O O O O O Hf O O Hf Hf Hf O O O O O Hf O O Hf Hf Hf O O Hf O O Hf O O O O Hf Hf O O Hf O Hf O Hf Hf O Hf Hf O O O O Ga Sn O O O O O Ga Sn O Sn Sn O Sn Sn O O O O O", "tags": "11111010010010001101010101001101001111001001101010010010000111100101101111211121121112111212112221221111212212122111111222222121212211222212222211111111111111111111111", "positions_angstrom": [[2.015, 1.465, 16.619], [0.909, 3.728, 14.477], [2.334, 6.117, 12.454], [5.245, 7.201, 15.474], [8.985, 4.57, 15.809], [1.683, 9.349, 5.882], [9.195, 6.796, 9.58], [3.358, 4.165, 8.478], [4.925, 0.256, 5.639], [8.485, 8.089, 10.261], [9.61, 0.079, 6.066], [5.833, 0.377, 8.106], [4.12, 1.824, 11.386], [0.012, 7.313, 8.758], [5.95, 8.423, 5.31], [5.747, 9.278, 8.376], [8.788, 1.917, 9.855], [1.711, 0.945, 15.065], [7.364, 8.308, 6.154], [6.982, 2.604, 12.308], [2.105, 6.207, 7.725], [6.741, 5.987, 17.588], [8.967, 1.576, 5.888], [6.492, 2.228, 16.133], [4.511, 8.769, 7.431], [5.476, 8.92, 9.906], [7.072, 8.589, 7.737], [4.584, 9.181, 5.836], [9.008, 0.315, 10.147], [4.466, 0.215, 11.53], [1.116, 0.447, 8.187], [3.455, 4.795, 15.185], [8.209, 4.13, 6.578], [3.106, 8.949, 5.159], [2.843, 2.319, 12.267], [0.179, 3.88, 12.203], [7.666, 2.417, 10.87], [4.347, 8.008, 12.103], [8.014, 2.541, 6.81], [8.266, 6.064, 8.479], [8.596, 0.422, 13.446], [0.682, 6.831, 7.353], [0.907, 7.991, 6.275], [0.159, 8.926, 11.231], [4.316, 9.199, 10.994], [1.533, 2.036, 8.172], [9.123, 9.408, 10.976], [8.243, 2.182, 8.382], [1.393, 4.876, 9.902], [2.145, 10.183, 7.194], [6.48, 2.259, 6.402], [1.524, 9.747, 11.05], [10.131, 0.107, 7.624], [10.202, 5.732, 6.697], [3.6, 9.572, 16.325], [7.892, 6.78, 5.985], [8.597, 5.654, 6.929], [3.987, 2.076, 7.212], [8.492, 9.428, 5.746], [9.54, 5.613, 10.645], [6.638, 6.588, 16.086], [3.633, 6.225, 10.166], [10.06, 2.935, 9.958], [5.31, 1.259, 6.843], [0.48, 10.253, 5.188], [3.699, 2.018, 9.826], [3.064, 2.584, 8.41], [1.205, 0.234, 9.798], [4.896, 5.567, 12.604], [2.675, 5.5, 9.045], [3.792, 6.448, 11.812], [0.064, 4.333, 10.633], [3.242, 2.795, 19.231], [5.37, 0.678, 18.338], [1.899, 9.297, 22.028], [8.788, 0.413, 18.013], [5.242, 0.673, 16.193], [4.024, 6.012, 17.584], [8.898, 9.297, 22.026], [3.373, 4.021, 17.482], [1.807, 6.462, 19.727], [3.65, 8.97, 23.84], [0.083, 5.26, 20.191], [6.988, 2.574, 19.951], [0.355, 10.419, 20.041], [1.895, 1.324, 21.826], [0.033, 3.984, 18.414], [0.166, 7.787, 19.823], [5.141, 7.978, 19.15], [5.398, 4.045, 22.026], [7.209, 5.63, 20.162], [8.899, 4.048, 22.029], [5.398, 6.054, 19.315], [1.826, 4.964, 18.397], [3.648, 1.278, 23.78], [0.147, 6.53, 23.791], [3.65, 10.409, 22.31], [10.259, 6.207, 14.105], [7.149, 6.528, 23.786], [1.9, 4.048, 22.024], [3.589, 1.975, 16.601], [8.043, 8.282, 18.679], [5.34, 3.838, 18.206], [5.106, 1.987, 19.781], [0.151, 3.719, 23.839], [9.57, 5.829, 18.001], [5.398, 7.824, 23.416], [0.148, 10.411, 22.311], [7.141, 3.828, 17.012], [7.147, 3.719, 23.841], [0.118, 2.519, 19.748], [0.148, 8.972, 23.839], [8.896, 1.325, 21.829], [3.643, 5.556, 20.22], [1.212, 2.101, 13.312], [8.028, 7.43, 15.798], [10.288, 8.52, 16.976], [8.654, 1.578, 19.642], [8.901, 6.776, 19.68], [8.898, 7.825, 23.417], [8.9, 6.576, 21.832], [3.65, 6.528, 23.788], [5.398, 2.573, 23.416], [5.396, 1.324, 21.83], [0.148, 1.278, 23.782], [1.88, 1.302, 19.748], [7.147, 8.97, 23.84], [6.498, 9.583, 16.783], [5.396, 6.572, 21.832], [6.52, 5.1, 15.296], [8.899, 2.573, 23.415], [1.898, 7.826, 23.42], [7.254, 0.01, 20.242], [8.685, 3.163, 18.112], [0.149, 5.163, 22.317], [5.4, 9.295, 22.024], [3.649, 5.162, 22.315], [7.149, 1.277, 23.787], [8.537, 9.527, 16.683], [7.149, 5.16, 22.314], [1.897, 6.576, 21.835], [1.899, 2.573, 23.412], [7.15, 10.411, 22.313], [3.648, 3.719, 23.84], [2.22, 8.009, 18.4], [2.801, 8.971, 10.439], [1.346, 2.893, 17.099], [0.674, 9.157, 18.607], [1.802, 5.687, 14.302], [7.68, 3.897, 13.032], [1.864, 10.337, 12.584], [5.393, 2.666, 11.968], [1.398, 6.266, 16.202], [4.606, 0.385, 14.316], [4.952, 5.518, 14.391], [3.221, 7.605, 16.647], [2.609, 7.832, 14.644], [6.362, 9.443, 18.854], [9.427, 4.352, 13.842], [9.886, 1.365, 13.085], [9.885, 6.565, 16.163], [3.001, 9.781, 14.313], [8.461, 9.66, 12.424], [3.621, 0.404, 20.256], [8.728, 10.384, 14.944], [7.265, 1.322, 13.26], [1.615, 0.419, 17.812]]}, "structure_after_r2SCAN": {"cell_angstrom": [10.5, 10.5, 29.0], "elements": "Si O O O O Si Si O O O Si O Si O O Si Si O Si Si O O O O O O O Si O O Si O O O O O O O Si O Si Si O O Si O Si O O O O Si O O O O Si O O O Si O O Si O O Si O O Si Si Si O O O O Hf O O Hf Hf O O O O O Hf O O O O O Hf O O O Hf O O O O O O Hf O O Hf Hf Hf O O O O O Hf O O Hf Hf Hf O O Hf O O Hf O O O O Hf Hf O O Hf O Hf O Hf Hf O Hf Hf O O O O Ga Sn O O O O O Ga Sn O Sn Sn O Sn Sn O O O O O", "tags": "11111010010010001101010101001101001111001001101010010010000111100101101111211121121112111212112221221111212212122111111222222121212211222212222211111111111111111111111", "positions_angstrom": [[1.767, 1.46, 16.494], [0.782, 3.728, 14.433], [2.236, 6.168, 12.384], [5.024, 7.203, 15.352], [8.851, 4.556, 15.729], [1.683, 9.349, 5.882], [9.184, 6.808, 9.571], [3.358, 4.165, 8.478], [4.925, 0.256, 5.639], [8.439, 8.089, 10.229], [9.61, 0.079, 6.066], [5.833, 0.377, 8.106], [4.056, 1.811, 11.374], [0.012, 7.313, 8.758], [5.95, 8.423, 5.31], [5.747, 9.278, 8.376], [8.759, 1.91, 9.857], [1.488, 0.932, 14.946], [7.364, 8.308, 6.154], [6.9, 2.595, 12.263], [2.105, 6.207, 7.725], [6.49, 6.024, 17.454], [8.967, 1.576, 5.888], [6.213, 2.318, 15.982], [4.511, 8.769, 7.431], [5.45, 8.914, 9.902], [7.072, 8.589, 7.737], [4.584, 9.181, 5.836], [8.996, 0.311, 10.133], [4.403, 0.207, 11.491], [1.116, 0.447, 8.187], [3.256, 4.773, 15.07], [8.209, 4.13, 6.578], [3.106, 8.949, 5.159], [2.767, 2.313, 12.225], [0.148, 3.904, 12.167], [7.593, 2.376, 10.836], [4.288, 8.011, 12.091], [8.014, 2.541, 6.81], [8.266, 6.064, 8.479], [8.511, 0.44, 13.381], [0.682, 6.831, 7.353], [0.907, 7.991, 6.275], [0.107, 8.893, 11.189], [4.269, 9.19, 10.97], [1.533, 2.036, 8.172], [9.077, 9.4, 10.95], [8.243, 2.182, 8.382], [1.381, 4.86, 9.877], [2.145, 10.183, 7.194], [6.48, 2.259, 6.402], [1.469, 9.716, 11.005], [10.131, 0.107, 7.624], [10.202, 5.732, 6.697], [3.382, 9.596, 16.229], [7.892, 6.78, 5.985], [8.597, 5.654, 6.929], [3.987, 2.076, 7.212], [8.492, 9.428, 5.746], [9.533, 5.629, 10.635], [6.431, 6.622, 15.95], [3.61, 6.257, 10.138], [10.027, 2.931, 9.966], [5.31, 1.259, 6.843], [0.48, 10.253, 5.188], [3.678, 2.005, 9.81], [3.064, 2.584, 8.41], [1.177, 0.234, 9.788], [4.786, 5.536, 12.534], [2.675, 5.5, 9.045], [3.715, 6.469, 11.776], [0.042, 4.344, 10.599], [2.961, 2.798, 19.086], [5.08, 0.685, 18.158], [1.58, 9.298, 21.85], [8.522, 0.429, 17.877], [5.021, 0.739, 16.04], [3.756, 6.006, 17.429], [8.579, 9.298, 21.848], [3.087, 4.032, 17.347], [1.493, 6.447, 19.567], [3.331, 8.972, 23.663], [-0.239, 5.26, 20.017], [6.684, 2.59, 19.79], [0.06, 10.429, 19.881], [1.576, 1.325, 21.648], [-0.266, 3.985, 18.226], [-0.139, 7.786, 19.656], [4.838, 7.986, 18.871], [5.079, 4.046, 21.849], [6.907, 5.638, 19.995], [8.58, 4.05, 21.852], [5.1, 6.06, 19.169], [1.529, 4.951, 18.241], [3.329, 1.279, 23.603], [-0.172, 6.531, 23.613], [3.331, 10.41, 22.132], [10.077, 6.201, 13.968], [6.83, 6.53, 23.608], [1.581, 4.049, 21.847], [3.331, 1.995, 16.46], [7.757, 8.305, 18.508], [5.055, 3.887, 18.079], [4.811, 1.97, 19.628], [-0.168, 3.72, 23.662], [9.296, 5.862, 17.845], [5.079, 7.825, 23.239], [-0.171, 10.412, 22.133], [6.861, 3.879, 16.916], [6.828, 3.72, 23.664], [-0.175, 2.531, 19.568], [-0.171, 8.973, 23.662], [8.577, 1.326, 21.652], [3.334, 5.566, 20.044], [1.1, 2.137, 13.215], [7.819, 7.451, 15.654], [10.066, 8.526, 16.83], [8.356, 1.604, 19.489], [8.604, 6.785, 19.517], [8.579, 7.826, 23.239], [8.581, 6.577, 21.654], [3.331, 6.529, 23.611], [5.079, 2.574, 23.238], [5.077, 1.325, 21.652], [-0.171, 1.279, 23.605], [1.583, 1.326, 19.586], [6.828, 8.971, 23.663], [6.273, 9.637, 16.581], [5.077, 6.573, 21.655], [6.366, 5.127, 15.171], [8.58, 2.574, 23.238], [1.579, 7.827, 23.242], [6.916, 0.024, 20.058], [8.385, 3.163, 17.975], [-0.17, 5.164, 22.139], [5.08, 9.296, 21.846], [3.33, 5.163, 22.137], [6.83, 1.278, 23.609], [8.316, 9.534, 16.568], [6.83, 5.162, 22.137], [1.578, 6.577, 21.658], [1.58, 2.574, 23.234], [6.831, 10.412, 22.135], [3.329, 3.72, 23.662], [1.959, 8.017, 18.286], [2.756, 8.947, 10.407], [1.063, 2.861, 16.97], [0.415, 9.16, 18.479], [1.625, 5.723, 14.202], [7.6, 3.9, 12.947], [1.762, 10.345, 12.511], [5.314, 2.669, 11.944], [1.18, 6.282, 16.086], [4.379, 0.388, 14.19], [4.765, 5.488, 14.317], [3.016, 7.646, 16.573], [2.384, 7.852, 14.567], [6.073, 9.451, 18.648], [9.324, 4.311, 13.788], [9.766, 1.411, 12.982], [9.677, 6.586, 16.023], [2.789, 9.777, 14.238], [8.396, 9.66, 12.384], [3.313, 0.399, 20.08], [8.671, 10.426, 14.878], [7.16, 1.317, 13.23], [1.365, 0.399, 17.666]]}, "run_times": ["melt and quench of 2 cells with the learned potential PET-MAD, 64 runs (167 atoms): 2,105 to 6,058 s each on 4 vCPUs (AMD EPYC, Intel Xeon).", "r²SCAN relaxation, 128 runs (167 atoms): 113 to 1,350 s each on 16 vCPUs (AMD EPYC, Intel Xeon).", "HSE06 single point, 4 runs (167 atoms): 551 to 1,048 s each on 16 vCPUs (Intel Xeon)."]}